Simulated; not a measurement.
{"material": "amorphous Ta₆₀Zr₃₂Si₈ oxide", "family": "amorphous high-κ oxides", "design": {"base": "Ta", "second": "Si", "second_percent": 8, "third": "Zr", "third_percent": 32, "fourth": null, "fourth_percent": 0, "nitrogen": 0}, "nominal_atomic_percent": {"O": 69.7, "Si": 2.42, "Ta": 18.18, "Zr": 9.7}, "method": "One cell of this glass, which learned potentials quenched from the melt and DFT then relaxed. One cell's values scatter about the glass's. Springs kept the hot anions from pairing. So fast a quench leaves more disorder than a real glass has, and the composition may really crystallise or unmix. VASP then calculated the cells in r²SCAN+rVV10 at one k-point, without spin. A cell counts as relaxed if no force is over 0.15 eV/Å. A learned potential proposes how the ions follow a strain or a field, and directions in which it slides are pinned. That can leave one cell's modulus a fifth too high. The moduli are Voigt's averages, an upper bound. Neighbours are counted within 1.32 times the cation's usual distance to its three nearest anions, and their means are over the cations. The mean bond length averages each kind of bond's median. The formation energy is from the elements' crystals and molecules, whose runs had their own cutoff and k-meshes, with no correction. The electrons' responses are plain r²SCAN's. The spectrum is of independent electrons on a finer mesh, with the empty bands raised by HSE06's shift. Tauc's line is fitted where α is 30,000 to 200,000 per cm, and no gap is given where it ends well below the cells' lowest transitions. The index is at 633 nm, from ε∞ in a finite field, with that spectrum's dispersion.", "check_against_measurements": {"summary": "Against measurements on dense films and bulk glasses of oxides and oxynitrides, this method's mean error, and its root-mean-square error in a change, were: density 1% low and 5% (45 cases); Young's modulus 18% low and 21% (29 cases); index 1% high and 3% (34 cases); dielectric constant κ 3% low and 37% (76 cases); Tauc gap 13% low and 23% (31 cases, and 1 with no value). Over amorphous materials of all sorts, they were 1% high and 2% for 50 bond lengths, and 1% high and 13% for 53 coordination numbers. No formation energy or thermal conductivity was compared.", "properties": {"density": {"bar": "met", "least_change_taken_as_resolved": "12%"}, "Young's modulus": {"bar": "missed, with an error in a change of 21% (23% among films), against a bar of 11% and 64% for predicting no change", "least_change_taken_as_resolved": "26%"}, "refractive index": {"bar": "missed, with an error in a change of 4.1% among films, against a bar of 3.5% and 19% for predicting no change", "least_change_taken_as_resolved": "7%"}, "dielectric constant κ": {"bar": "missed, with an error in a change of 37% (45% among films), against a bar of 15% and 90% for predicting no change", "least_change_taken_as_resolved": "57%"}, "Tauc gap": {"bar": "missed, with an error in a change of 23%, against a bar of 9% and 39% for predicting no change", "least_change_taken_as_resolved": "26%"}, "mean bond length": {"bar": "missed, with an error in a change of 2.7% among films, against a bar of 2% and 22% for predicting no change", "least_change_taken_as_resolved": "4%"}, "mean coordination number": {"bar": "missed, with an error in a change of 13% (15% among films), against a bar of 10% and 69% for predicting no change", "least_change_taken_as_resolved": "17%"}}}, "known_limit": "In the comparison with measurements, five of nine films with much La or Zr had a calculated κ of 1.6 to 1.8 times the measured one, though two of LaLuO₃ had a third too little. So a rise in κ that comes from adding either may not be real.", "atoms_in_the_cell": {"O": 69, "Si": 2, "Ta": 18, "Zr": 10}, "density_g_per_cm3": 6.644, "youngs_modulus_gpa": 104.056, "mean_coordination": 5.9, "mean_bond_length_angstrom": 2.005, "formation_energy_ev_per_atom": -3.217, "static_dielectric_constant": 20.606, "refractive_index": 2.085, "tauc_gap_ev": 4.825, "bulk_modulus_gpa": 78.66, "shear_modulus_gpa": 40.662, "electronic_dielectric_constant": 4.18, "hse06_gap_between_levels_at_gamma_ev": 4.824, "failures": [], "structure_from_the_learned_potential": {"cubic_cell_side_angstrom": 11.096, "positions_angstrom": {"O": [[2.765, 0.32, 4.347], [2.497, 10.7, 1.0], [4.353, 8.55, 1.412], [5.654, 3.177, 10.776], [1.885, 10.07, 8.044], [8.454, 10.11, 10.162], [0.436, 9.551, 5.576], [5.953, 1.821, 6.025], [2.948, 2.616, 0.643], [6.654, 10.686, 8.238], [2.785, 5.066, 6.96], [3.89, 9.668, 9.949], [9.174, 5.864, 4.536], [9.95, 10.551, 7.865], [10.385, 4.839, 7.835], [0.754, 3.722, 10.404], [4.255, 10.916, 6.926], [8.529, 1.57, 7.175], [8.045, 2.212, 1.249], [0.156, 8.263, 8.628], [10.551, 3.372, 1.608], [7.323, 5.595, 6.32], [1.589, 5.386, 1.3], [0.576, 3.275, 5.685], [10.282, 8.968, 1.008], [1.471, 6.196, 9.137], [0.828, 10.716, 2.767], [0.84, 10.223, 10.191], [11.007, 7.124, 6.215], [4.689, 2.03, 8.313], [7.235, 4.871, 0.902], [10.023, 0.629, 4.489], [6.597, 6.315, 3.654], [0.582, 1.416, 0.748], [10.864, 8.192, 3.472], [7.671, 7.94, 0.795], [4.383, 0.589, 2.191], [10.312, 1.336, 9.567], [7.718, 5.781, 9.707], [4.12, 4.65, 4.346], [2.209, 1.534, 9.33], [6.156, 8.251, 9.359], [8.974, 9.222, 5.547], [3.364, 2.236, 6.091], [3.483, 7.851, 8.123], [1.949, 2.676, 2.995], [9.6, 0.227, 0.936], [10.204, 6.432, 10.651], [5.882, 8.248, 6.855], [4.475, 5.693, 1.801], [3.413, 4.22, 9.564], [7.807, 1.756, 9.91], [2.872, 8.627, 5.429], [5.489, 3.005, 2.488], [2.085, 7.352, 2.774], [9.278, 3.828, 10.4], [0.863, 0.964, 6.913], [6.452, 10.579, 1.037], [5.27, 5.697, 8.235], [6.998, 4.063, 4.406], [8.596, 9.845, 2.834], [3.514, 6.785, 10.451], [4.817, 0.88, 10.767], [9.593, 6.153, 1.935], [1.605, 8.079, 0.409], [1.225, 5.537, 4.703], [8.718, 7.78, 7.819], [9.202, 3.458, 5.671], [7.032, 3.729, 8.276]], "Si": [[4.593, 1.445, 6.802], [7.614, 5.6, 4.701]], "Ta": [[2.514, 0.863, 2.652], [5.469, 4.751, 3.138], [8.406, 6.24, 0.506], [4.33, 10.289, 0.583], [5.21, 9.284, 8.189], [3.819, 2.454, 9.941], [11.057, 5.179, 9.515], [0.337, 10.552, 0.919], [10.181, 8.65, 7.176], [9.743, 2.168, 0.341], [7.342, 3.813, 10.078], [8.192, 9.761, 0.925], [1.34, 3.529, 1.205], [0.784, 0.487, 8.764], [9.948, 9.837, 4.16], [3.491, 5.864, 8.527], [3.268, 7.01, 1.198], [8.308, 0.32, 8.738]], "Zr": [[0.178, 7.223, 1.684], [1.969, 8.434, 9.46], [2.502, 3.892, 5.38], [1.351, 7.607, 4.727], [7.324, 3.203, 6.373], [6.95, 6.822, 7.99], [2.333, 10.387, 6.069], [10.277, 1.764, 6.031], [6.088, 1.715, 1.156], [10.571, 5.105, 5.761]]}}, "structure_relaxed_by_dft": {"cubic_cell_side_angstrom": 11.003, "positions_angstrom": {"O": [[2.649, 0.453, 4.216], [2.509, 10.506, 0.989], [4.396, 8.442, 1.376], [5.586, 3.197, 10.701], [1.798, 9.976, 7.917], [8.328, 10.068, 10.065], [0.465, 9.487, 5.532], [5.92, 1.837, 5.905], [2.967, 2.517, 0.711], [6.611, 10.534, 8.025], [2.828, 5.035, 6.792], [3.84, 9.587, 9.808], [9.086, 6.058, 4.712], [9.908, 10.468, 7.846], [10.195, 4.738, 7.813], [0.689, 3.572, 10.385], [4.221, 10.877, 6.891], [8.506, 1.599, 7.052], [8.055, 2.008, 1.191], [0.026, 8.186, 8.727], [10.539, 3.337, 1.734], [7.053, 5.537, 6.217], [1.567, 5.408, 1.242], [0.619, 3.318, 5.621], [10.083, 8.713, 1.002], [1.352, 6.062, 9.023], [0.816, 10.445, 2.784], [0.84, 10.211, 10.089], [0.117, 7.079, 6.298], [4.698, 2.125, 8.218], [7.051, 4.796, 1.185], [9.996, 0.677, 4.338], [6.557, 6.375, 3.548], [0.743, 1.328, 1.029], [10.768, 8.074, 3.487], [7.538, 7.846, 0.839], [4.323, 0.561, 2.118], [10.217, 1.356, 9.586], [7.618, 5.711, 9.784], [4.189, 4.652, 4.163], [2.199, 1.514, 9.225], [6.099, 8.196, 9.266], [8.939, 9.229, 5.553], [3.319, 2.227, 6.002], [3.382, 7.765, 8.004], [2.014, 2.804, 3.027], [9.688, 0.092, 0.913], [10.081, 6.269, 10.725], [5.774, 8.065, 6.769], [4.417, 5.59, 1.626], [3.259, 4.196, 9.547], [7.546, 1.738, 9.662], [2.948, 8.709, 5.321], [5.513, 2.898, 2.53], [2.12, 7.313, 2.77], [9.154, 3.724, 10.447], [0.842, 1.01, 6.808], [6.388, 10.459, 1.026], [5.186, 5.612, 8.363], [7.078, 4.119, 4.231], [8.499, 9.804, 2.826], [3.284, 6.841, 10.334], [4.803, 0.869, 10.624], [9.443, 6.017, 2.098], [1.455, 8.185, 0.506], [1.215, 5.538, 4.574], [8.645, 7.606, 7.652], [9.154, 3.519, 5.525], [7.102, 3.81, 8.118]], "Si": [[4.574, 1.498, 6.724], [7.534, 5.692, 4.649]], "Ta": [[2.428, 0.917, 2.474], [5.576, 4.733, 2.928], [8.24, 6.119, 0.667], [4.353, 10.17, 0.548], [5.118, 9.178, 8.054], [3.772, 2.434, 9.85], [10.874, 5.05, 9.504], [0.433, 10.133, 0.945], [10.129, 8.558, 7.14], [9.824, 2.061, 0.465], [7.267, 3.714, 9.926], [8.159, 9.647, 0.916], [1.387, 3.527, 1.252], [0.725, 0.494, 8.648], [9.899, 9.783, 4.11], [3.372, 5.792, 8.419], [3.238, 6.959, 1.203], [8.203, 0.32, 8.587]], "Zr": [[0.125, 7.023, 1.751], [1.906, 8.392, 9.387], [2.548, 3.883, 5.13], [1.432, 7.618, 4.71], [7.272, 3.248, 6.203], [6.855, 6.704, 7.977], [2.333, 10.449, 5.951], [10.223, 1.837, 5.87], [6.052, 1.658, 1.153], [10.532, 5.123, 5.753]]}}, "run_times": ["melt and quench on the learned potential PET-MAD-S 1.6 (with VASP's single points, to correct its pressure), 6 runs (99 atoms): 6,090 to 7,406 s each on 4 vCPUs (AMD EPYC).", "r²SCAN+rVV10 relaxation in VASP, 6 runs (99 atoms): 363 to 1,624 s each on 16 vCPUs (AMD EPYC).", "r²SCAN response to a field in VASP, 4 runs (99 atoms): 1,329 to 2,984 s each on 16 vCPUs (AMD EPYC, Intel Xeon).", "r²SCAN response to a field in VASP (again, by damped steps, as the Born charges had missed their sum rule), 2 runs (99 atoms): 1,761 to 4,251 s each on 16 vCPUs (AMD EPYC, Intel Xeon).", "r²SCAN+rVV10 force constants in VASP, 4 runs (99 atoms): 473 to 866 s each on 16 vCPUs (AMD EPYC, Intel Xeon).", "r²SCAN+rVV10 elastic constants in VASP, 6 runs (99 atoms): 837 to 1,381 s each on 16 vCPUs (AMD EPYC, Intel Xeon).", "HSE06 levels in VASP, 4 runs (99 atoms): 217 to 386 s each on 16 vCPUs (AMD EPYC).", "r²SCAN optical spectrum in VASP, 4 runs (99 atoms): 629 to 1,034 s each on 16 vCPUs (AMD EPYC, Intel Xeon)."]}